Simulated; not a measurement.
{"formula": "CsKZnCl4", "space_group": "P2_1/m", "property": "electric field gradients and quadrupole couplings", "method": {"name": "r²SCAN+rVV10", "program": "dft", "known_error": "In our tests on 74 crystals, 83 quadrupole couplings of various elements lay typically 10% from the measured ones, and within 25% four times in five, though small ones can be far off."}, "notes": ["The gradients are for atoms at rest. Vzz is the tensor's principal value of largest size. A coupling is the size of eQVzz/h, for the isotope's tabulated quadrupole moment Q (Stone, IAEA, INDC(NDS)-0833, 2021). A site's number counts its element's sites in the structure's order.", "The remaining notes are on the crystal's structure and ground state.", "The gap of a halide in r²SCAN+rVV10 is typically 25 to 35% too narrow, by our tests."], "caution": "Some of these results are doubtful; see the notes after them.", "structure": {"cell": {"a": 6.341, "b": 7.104, "c": 9.887, "beta": 113}, "sites": [["Cs", "2e", 0.1586, 0.25, 0.4036], ["K", "2e", 0.3074, 0.25, 0.9721], ["Zn", "2e", 0.6675, 0.25, 0.786], ["Cl", "2e", 0.8619, 0.25, 0.0344], ["Cl", "2e", 0.8929, 0.25, 0.66], ["Cl", "4f", 0.5566, 0.4915, 0.2645]], "relaxed_in": "r²SCAN+rVV10", "starting_structure": "a calculated one from the Alexandria database"}, "values": {"sites": {"Cs": {"Vzz_1e21_V_per_m2": 3.26, "asymmetry": 0.4, "isotope": "133Cs", "quadrupole_coupling_size_MHz": 0.27, "highest_NQR_line_MHz": 0.057}, "K": {"Vzz_1e21_V_per_m2": 1.25, "asymmetry": 0.95, "isotope": "39K", "quadrupole_coupling_size_MHz": 1.83, "highest_NQR_line_MHz": 1.04}, "Zn": {"Vzz_1e21_V_per_m2": 1.41, "asymmetry": 0.57, "isotope": "67Zn", "quadrupole_coupling_size_MHz": 4.17, "highest_NQR_line_MHz": 1.18}, "Cl1": {"Vzz_1e21_V_per_m2": 9.07, "asymmetry": 0.07, "Vzz_axis": "towards a neighbouring Zn", "isotope": "35Cl", "quadrupole_coupling_size_MHz": 17.9, "highest_NQR_line_MHz": 8.96}, "Cl2": {"Vzz_1e21_V_per_m2": 10.6, "asymmetry": 0.02, "Vzz_axis": "towards a neighbouring Zn", "isotope": "35Cl", "quadrupole_coupling_size_MHz": 20.9, "highest_NQR_line_MHz": 10.5}, "Cl3": {"Vzz_1e21_V_per_m2": 9.44, "asymmetry": 0.14, "Vzz_axis": "towards a neighbouring Zn", "isotope": "35Cl", "quadrupole_coupling_size_MHz": 18.7, "highest_NQR_line_MHz": 9.36}}}, "ground_state": {"method": "r²SCAN+rVV10", "program": "dft", "energy_above_hull_meV_per_atom": 0, "magnetic_order": "none"}, "notes_on_the_results": {"notes": ["By Löwdin's projections, Cl1's p orbital along the axis of Vzz holds 1.80 electrons, and the two across it 1.94 each on average; Cl2's p orbital along the axis of Vzz holds 1.78 electrons, and the two across it 1.91 each on average; Cl3's p orbital along the axis of Vzz holds 1.80 electrons, and the two across it 1.92 each on average. These counts move charge from anions to cations, so they compare only between sites with like neighbours, and to about 0.03 electron. In our tests an imbalance of under 0.2 electron followed the gradient poorly.", "Where the asymmetry is near 1, Vzz's sign and axis say little.", "The remaining notes are on the crystal's structure and ground state.", "The crystal's relaxation moved far from the starting structure."]}, "run_times": {"this_property": ["r²SCAN+rVV10 single point with electric field gradients (14 atoms, 90 k-points): 14 s on 16 vCPUs (Intel Xeon).", "r²SCAN+rVV10 single point (14 atoms, 90 k-points): 16 s on 16 vCPUs (Intel Xeon).", "Together these used 8.0 vCPU-minutes."]}}